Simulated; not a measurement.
{"formula": "MgInGaF6", "space_group": "P312", "property": "second-order optical susceptibility", "method": {"name": "r²SCAN perturbation theory to third order, for the electrons at low frequency with the ions held", "program": "The DFT code, with our own scripts for the figures over directions", "known_error": "In our tests on 17 crystals with gaps over 1.5 eV in r²SCAN, a main entry was typically 15% from the one measured with infrared light and at worst 3 times it, in NaNO₂, and small entries were far rougher."}, "notes": ["The response has local fields but no excitons, and keeps r²SCAN's own gap, which is about 4.5 eV on its k-mesh, though a mesh can miss the band edges.", "d is half of χ⁽²⁾, in Voigt's notation with x along a and z along c. Symmetry, and Kleinman's at low frequency, gives the entries that aren't listed, and all change sign in the inverted crystal.", "A powder's d is Kurtz and Perry's root mean square over orientations, which ignores phase matching. The largest d is a size, without its sign.", "Miller's ratio is the powder's d over the cube of the mean linear susceptibility.", "A direction in square brackets is a lattice vector's.", "The remaining notes are on the crystal's structure and ground state.", "The gap of a halide in r²SCAN is typically 25 to 35% too narrow, by our tests."], "structure": {"cell": {"a": 5.213, "c": 5.99}, "sites": [["Mg", "1a", 0, 0, 0], ["In", "1d", "1/3", "2/3", 0.5], ["Ga", "1e", "2/3", "1/3", 0], ["F", "6l", 0.3464, 0.0515, 0.823]], "relaxed_in": "r²SCAN", "starting_structure": "a calculated one from the Alexandria database"}, "values": {"powder_d_pm_per_V": 0.04, "largest_d_with_pump_and_harmonic_polarised_alike_pm_per_V": 0.05, "light_polarised_for_that_d": "along [1 −1 0]", "d_pm_per_V": {"d22": -0.05}, "refractive_indices_for_light_polarised": {"across c": 1.556, "along c": 1.568}, "miller_ratio_pm_per_V": 0.012}, "ground_state": {"method": "r²SCAN", "program": "dft", "energy_above_hull_meV_per_atom": 34, "magnetic_order": "none"}, "run_times": {"this_property": ["r²SCAN DFPT Raman tensors and χ⁽²⁾ with their ground state (9 atoms, 3×3×3 k-mesh, 180-point k-mesh for the density and further k-points of its own for the field's response): 27 s on 16 vCPUs (AMD EPYC)."]}}